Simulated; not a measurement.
{"formula": "AlVO4", "space_group": "P-1", "property": "point defect", "of": {"defect": "Si on Al's site", "site": ["Al", "2i", 0.4609, 0.383, 0.7101]}, "method": {"name": "HSE06 supercell at one k-point, with the atoms held where r²SCAN left them after a search in PBEsol, and corrected for its size", "program": "VASP 6.6.1, with our DFT code for the band gap and the permittivities, and pydefect 0.10.1 for the correction", "known_error": "Twenty donors' levels were 0.13 eV from measured ones on average, but the eight deeper than 0.1 eV were 0.3 off and the worst 1.2."}, "notes": ["Only the nearest neighbours are listed, so longer bonds may be left out.", "In such a compound of V, HSE06's gap may be too wide as well as too narrow, and the levels' depths err with it.", "The remaining notes are on the crystal's structure and ground state.", "In our tests on thirteen oxides of pentavalent V, the gap in r²SCAN was from 13% narrower than the measured one to 30% wider, and more often wider."], "caution": "Some of these results are doubtful; see the notes after them.", "values": {"host_band_gap_eV": 4.72, "stable_charges": [1, 0], "further_charges_may_be_stable": true, "transition_levels": [{"charges": "+1/0", "above_valence_band_eV": 3.16, "below_conduction_band_eV": 1.56}]}, "structure": {"cell": {"a": 6.523, "b": 7.744, "c": 9.12, "alpha": 96.21, "beta": 107.21, "gamma": 101.43}, "sites": [["Al", "2i", 0.0372, 0.1926, 0.4924], ["Al", "2i", 0.2509, 0.8003, 0.0918], ["Al", "2i", 0.4609, 0.383, 0.7101], ["V", "2i", 0.0029, 0.4963, 0.7552], ["V", "2i", 0.196, 0.1002, 0.8438], ["V", "2i", 0.4831, 0.1997, 0.3751], ["O", "2i", 0.0426, 0.2007, 0.9255], ["O", "2i", 0.0492, 0.0233, 0.6427], ["O", "2i", 0.0492, 0.349, 0.3522], ["O", "2i", 0.1553, 0.3684, 0.6741], ["O", "2i", 0.1594, 0.5976, 0.9319], ["O", "2i", 0.2486, 0.6353, 0.2365], ["O", "2i", 0.2529, 0.7972, 0.5326], ["O", "2i", 0.2577, 0.935, 0.9342], ["O", "2i", 0.3546, 0.2267, 0.5239], ["O", "2i", 0.3582, 0.0093, 0.246], ["O", "2i", 0.4562, 0.2427, 0.8612], ["O", "2i", 0.4778, 0.3818, 0.2852]], "relaxed_in": "r²SCAN", "starting_structure": "a calculated one from the Materials Project"}, "ground_state": {"method": "r²SCAN", "program": "our DFT code", "energy_above_hull_meV_per_atom": 0, "magnetic_order": "none"}, "notes_on_the_results": {"notes": ["Charges from +1 to −1 were calculated, in a supercell of 108 atoms whose images lie 10.7 Å apart. There, at one mean-value k-point, away from Γ, VASP relaxed ten defect structures with PBEsol, and then, with r²SCAN, the best at each charge that the defect held. A relaxation stops, often at its first step in the second functional, once it is predicted to gain under 4 meV more in the first or 8 meV in the second, and that gain is counted. One that runs out of steps may have up to 50 meV left. The size correction (after Kumagai and Oba) uses a static permittivity of 7.8 to 9.4 by axis. Of three sites it is on the one that is lowest at a charge of +1, by 0.03 and 0.12 eV in PBEsol. Its other charges were started only there, and on another site its levels may differ.", "VASP then ran HSE06 on two of the defect's structures and on the perfect cell, with the atoms held. Those are the states that were stable in r²SCAN or might become so, and the hybrid hasn't tested any other charge. The valence-band top is the perfect cell's highest level, moved by r²SCAN's step from its k-point to the true top, and the gap of 4.7 eV is HSE06's by our DFT code.", "As the Fermi level rises through the gap, the defect's charge goes from +1 to 0. (+1/0) lies 3.16 eV above the valence-band top and 1.56 eV below the conduction-band bottom. No negative state was found to be stable in the gap.", "Counting from the valence-band top, the study from r²SCAN's energies, in the same gap, has (+1/0) at 3.58 eV.", "At a charge of +1, it has 5 O at 1.66 to 1.82 Å, where Al had 5 O at 1.78 to 1.90 Å. At a charge of 0, with one unpaired electron and 90% of the atoms' spin on one V, it has 5 O at 1.66 to 1.82 Å, where Al had 5 O at 1.78 to 1.90 Å.", "At a charge of −1 the extra electrons spread widely from each of the search's usual starting structures that settled in PBEsol, whose conduction band lies too low. A DX centre isn't ruled out."]}, "run_times": {"this_property": ["Our DFT code, r²SCAN single point (36 atoms, 24 k-points): 8 s on 16 vCPUs (AMD EPYC).", "Our DFT code, HSE06 single point with band energies (36 atoms, 12 k-points, bands at 4 k-points): 3.2 min on 16 vCPUs (AMD EPYC).", "Our DFT code, r²SCAN single point with band energies (36 atoms, 60 k-points, bands at 4 k-points): 13 s on 16 vCPUs (AMD EPYC).", "Our DFT code, r²SCAN DFPT Γ-point phonons, permittivity and Born charges with their ground state (36 atoms, 24 k-points, further k-points of its own for the field's response): 1.7 min on 16 vCPUs (AMD EPYC).", "pydefect, finite-size charge corrections, 11 runs: 2 to 3 s each on 4 vCPUs, summing to 25 s.", "Its runs, timed or not, include those on the perfect crystal, and the semilocal search for the defect's structures."]}}